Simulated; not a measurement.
{"formula": "U2NpO6", "space_group": "P-3m1", "property": "electric field gradients and quadrupole couplings", "method": {"name": "r²SCAN+U (U = 1 eV on uranium and 1 eV on Np)", "program": "dft", "known_error": "In our tests on 74 crystals, none a known magnet or with a U, 83 quadrupole couplings lay typically 10% from the measured ones, but small ones can be far off, and in four salts with nearly degenerate d orbitals Fe's Mössbauer splittings were mostly 1.6 to 3 times too large."}, "notes": ["The gradients are for atoms at rest. Vzz is the tensor's principal value of largest size. A coupling is the size of eQVzz/h, for the isotope's tabulated quadrupole moment Q (Stone, IAEA, INDC(NDS)-0833, 2021). A site's number counts its element's sites in the structure's order.", "Spin–orbit coupling is left out, which can move the gradients at and beside U and Np. In our tests it moved some heavy elements' by next to nothing, and Bi's in Bi₂Se₃ by over half.", "The gradients are those of the magnetic state, whose order, uneven filling of the orbitals or slight distortion can give a site a gradient or an asymmetry that the structure's symmetry forbids. Where it makes a site's atoms differ, the largest is given. An NQR line leaves out the hyperfine field of that order, which would split it.", "The remaining notes are on the crystal's structure and ground state.", "The ground state's moments on uranium and neptunium are the spins alone, without the orbital moments that spin–orbit coupling brings. The real moments on uranium and neptunium, and their order, may be quite different, or they may vanish.", "In our tests on UO₂, CeO₂ and CeF₃, the gap in r²SCAN+U was about 1 to 3 eV too narrow (against the measured gaps in Chen and Kaltsoyannis, J. Phys. Chem. C 126, 11426, 2022; Lukens et al., Chemical Science, 2023; and Itoh et al., Journal of Luminescence, 2009).", "r²SCAN+U can choose the wrong magnetic order, or give one to a crystal that really has none."], "caution": "Some of these results are doubtful; see the notes after them.", "structure": {"cell": {"a": 3.849, "c": 9.546}, "sites": [["U", "2d", "1/3", "2/3", 0.3319], ["Np", "1a", 0, 0, 0], ["O", "2c", 0, 0, 0.2484], ["O", "2d", "1/3", "2/3", 0.0823], ["O", "2d", "1/3", "2/3", 0.5846]], "relaxed_in": "r²SCAN+U (U = 1 eV on uranium and 1 eV on Np)", "starting_structure": "a calculated one from the Alexandria database"}, "values": {"sites": {"U": {"Vzz_1e21_V_per_m2": null}, "Np": {"Vzz_1e21_V_per_m2": null}, "O1": {"Vzz_1e21_V_per_m2": -0.35, "asymmetry": 0.65, "Vzz_axis": "at 52° to its shortest bond (to U)", "isotope": "17O", "quadrupole_coupling_size_MHz": 0.22, "highest_NQR_line_MHz": 0.062}, "O2": {"Vzz_1e21_V_per_m2": 0.191, "asymmetry": 0.94, "Vzz_axis": "at right angles to c", "isotope": "17O", "quadrupole_coupling_size_MHz": 0.118, "highest_NQR_line_MHz": 0.032}, "O3": {"Vzz_1e21_V_per_m2": -0.34, "asymmetry": 0.37, "Vzz_axis": "at 67° to its shortest bond (to U)", "isotope": "17O", "quadrupole_coupling_size_MHz": 0.208, "highest_NQR_line_MHz": 0.061}}}, "ground_state": {"method": "r²SCAN+U", "program": "dft", "energy_above_hull_meV_per_atom": 11, "magnetic_order": "ferromagnetic", "kind_of_order_is_decided_in_this_method": false}, "notes_on_the_results": {"notes": ["In 10²¹ V/m², Vzz comes out as +12.8 (asymmetry 0.09) at U and +5.35 (asymmetry 0.67) at Np. That isn't given as a value, since the f shell may be partly filled, and this calculation can't be relied on for which of its orbitals are filled.", "By Löwdin's projections, O1's p orbital along the axis of Vzz holds 1.62 electrons, and the two across it 1.61 each on average; O2's p orbital along the axis of Vzz holds 1.61 electrons, and the two across it 1.62 each on average; O3's p orbital along the axis of Vzz holds 1.62 electrons, and the two across it 1.61 each on average. These counts move charge from anions to cations, so they compare only between sites with like neighbours, and to about 0.03 electron. In our tests an imbalance of under 0.2 electron followed the gradient poorly.", "Where the asymmetry is near 1, Vzz's sign and axis say little.", "The remaining notes are on the crystal's structure and ground state.", "The magnetic order is undecided, since the lowest states are too close to rank with confidence.", "The gap depends on the order: in r²SCAN+U and on the same k-points, another state, with opposed spins and no net moment, has a gap that is 0.18 eV wider.", "An order of the f orbitals strains the crystal by up to 1.0% and shifts atoms by up to 0.03 Å, which is averaged out in the structure that is given.", "The electrons with a U may settle in several states, and this is the lowest that a search found in this cell. An order of f orbitals can distort a crystal far more here than it really does."]}, "run_times": {"this_property": ["r²SCAN+U single point with electric field gradients (9 atoms, 400 k-points, spin-polarised): 2.2 min on 16 vCPUs (Intel Xeon).", "r²SCAN+U single point (9 atoms, 400 k-points, spin-polarised): 1.9 min on 16 vCPUs (Intel Xeon).", "Together these used 65 vCPU-minutes."]}}